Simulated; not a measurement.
{"material": "ZrO2 with Mg on 3.12% of the cation sites and Nb on 6.25% of the cation sites, stress-free", "series": ["Fluorite oxides with 1 Mg on cation sites and 2 Nb on cation sites, in a cell of 32 formula units, stress-free: the host changes", "ZrO2 with 1 X on cation sites and 2 Nb on cation sites, in a cell of 32 formula units, stress-free: the element X changes", "ZrO2 with n Mg on cation sites and 2n Nb on cation sites, in a cell of 32 formula units, stress-free: the number n changes"], "method": "Plane-wave PAW DFT in our DFT code, with static nuclei, in a neutral periodic cell of 32 formula units, Zr29Nb2MgO64. Structures were searched with the learned potential PET-MAD, which also proposed the steps, and relaxed on r²SCAN+rVV10's forces at the k-point (¼, ¼, ¼). Values in r²SCAN, PBEsol and LDA are each relaxed again in that functional, on its own lattice, and HSE06's are single points on the r²SCAN+rVV10 structures. Energies, gaps and charges are taken on four k-points that include Γ, after a search for lower electronic states, which also tries spin in the main method, and in the others if the gap is narrow. A gap is between the last filled and the first empty level there, a defect's included. The smooth cutoff is centred at 570 eV, or 510 eV in HSE06. The cell's edges are free and its angles held. The polar phase's long axis is a, its polar and spacer layers alternate along b, and its polar axis is c. Space groups are those of the pure oxides. The starting state was tested for a plateau by relaxing its atoms further, towards 0.001 eV/Å, and then its cell if they moved, and any fall of over 0.5 meV per formula unit was kept. The reversed states and any minimum on a route weren't tested so. The cations are in one fixed quasi-random arrangement. Coordinations are Hoppe's effective ones, with their weighted bond lengths. The dopants' and vacancies' sites aren't searched again in the reversed state, so it can differ in energy. Uniform reversal is a climbing elastic band on which the rows of anions along c are held in step, as is the ions' net shift along a and b. The atoms are otherwise free. A barrier is its top over the starting state. That top wasn't tested for a second unstable direction, so a lower way may lie beside it. The polarisation is half the charge that a reversal moves along c, by Berry phases. Those phases, and the images' and the reversed state's energies, are at (¼, ¼, ¼). The steepest slope is the field along c at which the band's own path would run downhill throughout. Nothing is relaxed in a field, so it only estimates the intrinsic coercive field. Real films switch by nuclei and moving walls, at lower fields. The free path holds no atoms, and its barrier depends on the cell's size. It was searched with PET-MAD, on which its way between the saddles rests. The other methods have only the saddle that is highest in the main one.", "known_errors": ["The checks against measurements give mean differences, for r²SCAN+rVV10 unless another method is named. Our marks were set beforehand. A value's is in brackets, and changes between compositions or stresses have to be within 50% of their size, with 80% going the right way.", "The polarisation by the tetragonal route, against spontaneous ones inferred from Y-doped HfO2 films: 12% off on 3 values (mark 20%). This met our marks.", "That polarisation, against √3 times the remanent one of (111) HfO2 films with Ce, Y or Zr: 2.1 times as large on 5 values (mark 20%); the changes are 46% off; 2 of 2 go the right way. This missed our marks. A remanent value counts only the part of a film that is polar and switches.", "The steepest slope of a uniform reversal's energy against its polarisation, on the route where it's least, against the coercive fields along c of (111) HfO2 films with Ce, Y or Zr: 7.7 times as large on 5 values (mark 50%). This missed our marks. Films switch by nuclei and moving walls.", "Barriers have no measured values. Other dopants weren't checked, nor the effects of vacancies or strain.", "VASP's r²SCAN+rVV10 differs by 4% on 22 barriers (of 74 meV per formula unit on average).", "In undoped crystals, on 24 barriers (of 106 meV per formula unit on average), the differences from the RPA are 5% for r²SCAN+rVV10, 7% for r²SCAN, 5% for PBEsol, 9% for LDA and 12% for HSE06.", "The free path is searched twice, the second time harder, and the lower sound one is kept. ", "Our DFT code warns that the Berry phases' mesh is coarse, but 2×2×4 k-points changed 15 polarisations by 0.3% at most.", "Another quasi-random arrangement of the dopants changed 48 uniform barriers by 11% on average, and 37 meV per formula unit at most."], "doubts": ["Some of these results are doubtful; see the notes after them."], "starting_state": {"r²SCAN+rVV10": {"a_b_c_A": [5.262, 5.044, 5.072], "volume_per_cation_site_A3": 33.65, "by_element": {"Nb": {"coordination": 6.5, "bond_A": 2.044, "bader_charge_e": 2.88}, "Zr": {"coordination": 6.7, "bond_A": 2.143, "bader_charge_e": 2.69}, "Mg": {"coordination": 6.3, "bond_A": 2.163, "bader_charge_e": 1.78}, "O": {"coordination": 3.4, "bond_A": 2.135, "bader_charge_e": -1.34}}, "mean_anion_shifts_from_fluorite_A": {"tetragonal_along_a": 0.359, "polar_along_c": 0.284, "antipolar_along_c": 0.282}}, "gap_eV": {"r²SCAN+rVV10": 3.55, "HSE06": 4.64}}, "uniform_reversal": {"by the tetragonal structure": {"motion": "The threefold oxygens go back through their fluorite sites, and the same layers end polar.", "barrier_meV_per_formula_unit": {"r²SCAN+rVV10": 35.0, "r²SCAN": 32.4, "PBEsol": 35.6, "LDA": 35.3, "HSE06": 31.7}, "polarisation_uC_per_cm2": {"r²SCAN+rVV10": 53.4, "r²SCAN": 51.1, "PBEsol": 54.3, "LDA": 56.6}, "steepest_slope_as_a_field_there_and_back_MV_per_cm": {"r²SCAN+rVV10": [9.1, 9.5], "r²SCAN": [8.3, 8.7], "PBEsol": [9.3, 9.6], "LDA": [10.0, 10.4]}, "reversed_state's_energy_meV_per_formula_unit": {"r²SCAN+rVV10": -0.3, "r²SCAN": -0.5, "PBEsol": -0.4, "LDA": -0.3}, "r²SCAN+rVV10": {"tetragonal_minimum": "yes", "anions'_mean_travel_against_the_cations_A": 0.566, "effective_charge_of_an_anion_over_that_travel_e": -1.98, "images": {"charge_switched_uC_per_cm2": [0.0, 7.5, 14.6, 21.8, 28.5, 40.3, 53.5, 66.4, 78.5, 85.0, 91.9, 99.2, 106.9], "energy_meV_per_formula_unit": [0.0, 6.2, 19.3, 30.7, 34.4, 26.8, 19.3, 27.0, 35.2, 31.5, 20.0, 6.2, -0.3], "largest_force_left_eV_per_A": 0.04}}, "top": {"r²SCAN+rVV10": {"a_b_c_A": [5.248, 5.074, 5.082], "volume_per_cation_site_A3": 33.83, "by_element": {"Nb": {"coordination": 5.0, "bond_A": 1.967, "bader_charge_e": 2.87}, "Zr": {"coordination": 6.3, "bond_A": 2.135, "bader_charge_e": 2.69}, "Mg": {"coordination": 5.2, "bond_A": 2.105, "bader_charge_e": 1.77}, "O": {"coordination": 3.1, "bond_A": 2.121, "bader_charge_e": -1.34}}, "mean_anion_shifts_from_fluorite_A": {"tetragonal_along_a": 0.32, "polar_along_c": -0.125, "antipolar_along_c": -0.099}}, "gap_eV": {"r²SCAN+rVV10": 3.76, "HSE06": 4.86}}}, "with the layers changing roles": {"motion": "The spacer layers turn polar as the polar ones turn into spacers. Halfway is the Pbcn structure, or the tetragonal one where the antipolar shift vanishes.", "barrier_meV_per_formula_unit": {"r²SCAN+rVV10": 90.8, "r²SCAN": 62.6, "PBEsol": 91.3, "HSE06": 44.9}, "HSE06_along_the_band": {"about": "The r²SCAN+rVV10 top is image 6, where the start is 0. HSE06 was run on each inner image whose r²SCAN+rVV10 energy over the start is positive and exceeds 80% of HSE06's at that top, and its highest counts as its top. Its own path wasn't relaxed.", "energy_by_image_meV_per_formula_unit": {"2": 24.6, "3": 43.1, "4": 44.9, "5": 34.4, "6": 26.8, "7": 30.9, "8": 40.4, "9": 38.8, "10": 22.0}}, "another_way": "In r²SCAN+rVV10 this band keeps an antipolar shift halfway, as the Pbcn structure does. A second band to the same state, begun by the tetragonal structure, has a barrier of 36.4 meV per formula unit. So this route's other values aren't for the lowest way to that state.", "polarisation_uC_per_cm2": {"r²SCAN+rVV10": 53.3, "r²SCAN": 51.0, "PBEsol": 54.1, "LDA": 56.5}, "steepest_slope_as_a_field_there_and_back_MV_per_cm": {"r²SCAN+rVV10": [13.3, 14.0], "r²SCAN": [10.3, 10.7]}, "reversed_state's_energy_meV_per_formula_unit": {"r²SCAN+rVV10": -1.7, "r²SCAN": -2.1, "PBEsol": -1.6, "LDA": -1.3}, "no_field": "In PBEsol and LDA the band takes another way, or is too irregular for one.", "antipolar_shift_near_halfway_A": {"r²SCAN+rVV10": 0.35, "r²SCAN": 0.36, "PBEsol": 0.34, "LDA": 0.01}, "r²SCAN+rVV10": {"anions'_mean_travel_against_the_cations_A": 0.564, "effective_charge_of_an_anion_over_that_travel_e": -1.98, "images": {"charge_switched_uC_per_cm2": [0.0, 10.5, 23.5, 35.4, 45.6, 55.1, 54.0, 55.2, 63.4, 72.4, 83.4, 95.6, 106.6], "energy_meV_per_formula_unit": [0.0, 10.6, 40.4, 71.9, 88.3, 90.7, 91.0, 90.8, 87.8, 71.7, 41.0, 10.3, -1.7], "largest_force_left_eV_per_A": 0.04}}, "top": {"r²SCAN+rVV10": {"a_b_c_A": [5.653, 4.984, 5.183], "volume_per_cation_site_A3": 36.5, "by_element": {"Nb": {"coordination": 5.5, "bond_A": 1.978, "bader_charge_e": 2.9}, "Zr": {"coordination": 5.7, "bond_A": 2.092, "bader_charge_e": 2.7}, "Mg": {"coordination": 5.9, "bond_A": 2.107, "bader_charge_e": 1.77}, "O": {"coordination": 2.8, "bond_A": 2.083, "bader_charge_e": -1.34}}, "mean_anion_shifts_from_fluorite_A": {"tetragonal_along_a": 0.551, "polar_along_c": -0.002, "antipolar_along_c": 0.354}}, "gap_eV": {"r²SCAN+rVV10": 4.09, "HSE06": 5.19}}}, "across the cation planes": {"motion": "The threefold oxygens go on through a plane of cations, by the Pbcm structure. That moves charge the opposite way to the other two routes.", "barrier_meV_per_formula_unit": {"r²SCAN+rVV10": 123.7, "r²SCAN": 136.3, "PBEsol": 128.9, "LDA": 125.4, "HSE06": 156.1}, "polarisation_uC_per_cm2": {"r²SCAN+rVV10": 67.4, "r²SCAN": 69.0, "PBEsol": 67.1, "LDA": 66.7}, "steepest_slope_as_a_field_there_and_back_MV_per_cm": {"r²SCAN+rVV10": [13.2, 13.3], "r²SCAN": [14.0, 14.2], "PBEsol": [13.9, 14.0], "LDA": [13.9, 14.0]}, "reversed_state's_energy_meV_per_formula_unit": {"r²SCAN+rVV10": -1.6, "r²SCAN": -2.0, "PBEsol": -1.5, "LDA": -1.2}, "r²SCAN+rVV10": {"anions'_mean_travel_against_the_cations_A": 0.704, "effective_charge_of_an_anion_over_that_travel_e": -2.01, "images": {"charge_switched_uC_per_cm2": [0.0, 9.2, 20.8, 34.9, 50.7, 67.6, 84.8, 100.7, 114.5, 125.7, 134.9], "energy_meV_per_formula_unit": [0.0, 8.3, 35.2, 74.0, 109.1, 123.7, 107.7, 70.4, 32.1, 6.5, -1.6], "largest_force_left_eV_per_A": 0.04}}, "top": {"r²SCAN+rVV10": {"a_b_c_A": [5.281, 4.989, 4.984], "volume_per_cation_site_A3": 32.83, "by_element": {"Nb": {"coordination": 5.7, "bond_A": 1.999, "bader_charge_e": 2.86}, "Zr": {"coordination": 6.2, "bond_A": 2.128, "bader_charge_e": 2.67}, "Mg": {"coordination": 5.7, "bond_A": 2.124, "bader_charge_e": 1.77}, "O": {"coordination": 3.0, "bond_A": 2.104, "bader_charge_e": -1.33}}, "mean_anion_shifts_from_fluorite_A": {"tetragonal_along_a": 0.367, "polar_along_c": 0.627, "antipolar_along_c": 0.627}}, "gap_eV": {"r²SCAN+rVV10": 3.66, "HSE06": 4.72}}}}, "easiest_uniform_route": {"r²SCAN+rVV10": "by the tetragonal structure or with the layers changing roles (within 2 meV)", "note": "r²SCAN+rVV10 counts the second band with the layers changing roles. The other methods have only the first bands."}, "lowest_free_path_found": {"search": "PET-MAD relaxed 14 paths, towards 3 reversed states. The one that was kept, by its r²SCAN+rVV10 top, began as the route with the layers changing roles, taken as a moving front. It has 2 high summits in PET-MAD, of which r²SCAN+rVV10 refined 1. No path began from the second, lower band with the layers changing roles, which might have led to a lower one.", "barrier_meV_per_formula_unit": {"r²SCAN+rVV10": 31.3, "r²SCAN": 29.3, "PBEsol": 31.5, "LDA": 28.4, "HSE06": 28.7}, "r²SCAN+rVV10": {"barrier_eV_per_cell": 1.0, "barrier_over_the_lowest_uniform_one": 0.89, "rows_of_oxygen_at_the_top": {"under a fifth of the way": 8, "on their way": 7, "over four fifths of the way": 1}}, "top": {"r²SCAN+rVV10": {"a_b_c_A": [5.242, 5.072, 5.082], "volume_per_cation_site_A3": 33.77, "by_element": {"Nb": {"coordination": 5.3, "bond_A": 1.98, "bader_charge_e": 2.87}, "Zr": {"coordination": 6.4, "bond_A": 2.137, "bader_charge_e": 2.69}, "Mg": {"coordination": 5.6, "bond_A": 2.12, "bader_charge_e": 1.77}, "O": {"coordination": 3.1, "bond_A": 2.124, "bader_charge_e": -1.34}}, "mean_anion_shifts_from_fluorite_A": {"tetragonal_along_a": 0.317, "polar_along_c": 0.124, "antipolar_along_c": 0.1}}, "gap_eV": {"r²SCAN+rVV10": 3.7, "HSE06": 4.8}}}, "changes": {"from": "ZrO2, stress-free", "the barrier to uniform reversal by the tetragonal structure, in meV per formula unit": {"r²SCAN+rVV10": -7.2, "r²SCAN": -8.4, "PBEsol": -5.9, "LDA": -3.7, "HSE06": -9.4, "methods_agree_on_the_sign": "yes"}, "the barrier to uniform reversal with the layers changing roles, in meV per formula unit": {"r²SCAN+rVV10": -18.3, "r²SCAN": -16.6, "PBEsol": -16.7, "HSE06": -14.6, "methods_agree_on_the_sign": "yes among these, but there is no value in LDA", "note": "The other case's record lists a doubt on this."}, "the barrier to uniform reversal across the cation planes, in meV per formula unit": {"r²SCAN+rVV10": -5.4, "r²SCAN": -6.1, "PBEsol": -5.9, "LDA": -5.3, "HSE06": -7.7, "methods_agree_on_the_sign": "yes"}, "the barrier on the lowest free path found, in meV per formula unit": {"r²SCAN+rVV10": -10.9, "r²SCAN": -11.5, "PBEsol": -10.1, "LDA": -9.9, "HSE06": -12.2, "methods_agree_on_the_sign": "yes", "note": "The two paths lead to different reversed states, by different routes, which the methods can rank differently. The two paths differ in kind, as only one has its rows in step at its top."}, "the polarisation that reverses by the tetragonal structure, in μC/cm²": {"r²SCAN+rVV10": -0.3, "r²SCAN": -0.6, "PBEsol": -0.2, "LDA": 0.2, "methods_agree_on_the_sign": "too close to tell"}, "the polarisation that reverses across the cation planes, in μC/cm²": {"r²SCAN+rVV10": 0.9, "r²SCAN": 1.2, "PBEsol": 0.9, "LDA": 0.6, "methods_agree_on_the_sign": "yes"}}, "r²SCAN+rVV10_structure_at_the_top_by_the_tetragonal_structure": {"cell_A": [[10.495, 0.0, 0.0], [0.0, 10.148, 0.0], [0.0, 0.0, 10.164]], "fractional_positions": {"Nb": "0.9915 0.0060 0.0289; 0.4885 0.4991 0.5255", "Zr": "0.9961 0.0044 0.5258; 0.0113 0.2521 0.2755; 0.0080 0.2463 0.7794; 0.9927 0.5079 0.0308; 0.9951 0.5012 0.5237; 0.0032 0.7441 0.2788; 0.0124 0.7500 0.7749; 0.2577 0.0069 0.2762; 0.2586 0.9992 0.7729; 0.2493 0.2538 0.0326; 0.2408 0.2546 0.5206; 0.2535 0.5006 0.7769; 0.2419 0.7403 0.0278; 0.2451 0.7453 0.5159; 0.4900 0.0015 0.0275; 0.4914 0.0023 0.5274; 0.5069 0.2479 0.2766; 0.5037 0.2458 0.7788; 0.4871 0.5047 0.0310; 0.5018 0.7385 0.2817; 0.5115 0.7465 0.7754; 0.7517 0.9989 0.2786; 0.7560 0.0057 0.7761; 0.7403 0.2485 0.0246; 0.7478 0.2464 0.5232; 0.7548 0.4982 0.2765; 0.7616 0.5074 0.7792; 0.7374 0.7447 0.0317; 0.7498 0.7494 0.5305", "Mg": "0.2521 0.5056 0.2743", "O": "0.1464 0.1186 0.1496; 0.1046 0.1195 0.3997; 0.1485 0.1230 0.6522; 0.0959 0.1060 0.9047; 0.0856 0.3577 0.1207; 0.1554 0.3672 0.3801; 0.0874 0.3660 0.6339; 0.1653 0.3512 0.8754; 0.1379 0.6219 0.1528; 0.0962 0.6287 0.4081; 0.1533 0.6235 0.6511; 0.1040 0.6119 0.8984; 0.0755 0.8689 0.1206; 0.1581 0.8644 0.3731; 0.0931 0.8676 0.6291; 0.1699 0.8522 0.8728; 0.3972 0.1338 0.1497; 0.3540 0.1351 0.3988; 0.3983 0.1299 0.6499; 0.3504 0.1329 0.8984; 0.3422 0.3897 0.1396; 0.4158 0.3830 0.3984; 0.3375 0.3882 0.6330; 0.4102 0.3869 0.8851; 0.3949 0.6449 0.1384; 0.3543 0.6301 0.3947; 0.4061 0.6250 0.6413; 0.3537 0.6342 0.8915; 0.3272 0.8954 0.1230; 0.4087 0.8875 0.3801; 0.3430 0.8812 0.6305; 0.4192 0.8914 0.8754; 0.6476 0.1194 0.1514; 0.6031 0.1110 0.3993; 0.6481 0.1262 0.6523; 0.6015 0.1175 0.9015; 0.5897 0.3629 0.1286; 0.6629 0.3526 0.3744; 0.5802 0.3710 0.6235; 0.6634 0.3593 0.8729; 0.6402 0.6165 0.1570; 0.5972 0.6030 0.4077; 0.6523 0.6237 0.6537; 0.6046 0.6168 0.9034; 0.5822 0.8602 0.1311; 0.6604 0.8501 0.3771; 0.5952 0.8676 0.6303; 0.6680 0.8597 0.8784; 0.9015 0.1289 0.1415; 0.8538 0.1319 0.3931; 0.8979 0.1337 0.6452; 0.8521 0.1376 0.8960; 0.8396 0.3857 0.1318; 0.9076 0.3858 0.3822; 0.8335 0.3900 0.6293; 0.9148 0.3940 0.8791; 0.8881 0.6342 0.1499; 0.8488 0.6304 0.3976; 0.9024 0.6322 0.6485; 0.8557 0.6420 0.8994; 0.8330 0.8926 0.1277; 0.9061 0.8849 0.3875; 0.8456 0.8847 0.6412; 0.9229 0.8999 0.8866"}}, "notes_on_the_results": {"doubts": ["In LDA the band with the layers changing roles settled on another way than in r²SCAN+rVV10, so its top (34.9 meV per formula unit) isn't counted as this route's barrier.", "In r²SCAN+rVV10 the band with the layers changing roles turns sharply at its highest image, which thus wasn't climbing when the band ended. So that barrier is only that image's height, and may be no saddle's."]}, "run_times": ["tighter r²SCAN+rVV10 relaxations of the phases in our DFT code, 12 runs (96 atoms): 42 to 80 s each on 8 vCPUs (AMD EPYC 9755).", "one route's r²SCAN+rVV10 relaxations and elastic bands in our DFT code, with starts and steps from PET-MAD, 4 runs (96 atoms): 562 to 793 s each on 8 vCPUs (AMD EPYC 9755).", "a search for paths with PET-MAD, and its r²SCAN+rVV10 saddles in our DFT code, 2 runs (96 atoms): 870 to 1,727 s each on 16 vCPUs (AMD EPYC 9755, Intel Xeon 6975P-C).", "r²SCAN+rVV10 single points in our DFT code, with a search for lower electronic states and Bader charges (96 atoms): 1,719 s on 8 vCPUs (AMD EPYC 9755).", "the phases, bands and saddle relaxed again in r²SCAN, in our DFT code, with steps from PET-MAD (96 atoms): 1,363 s on 8 vCPUs (AMD EPYC 9755).", "tighter r²SCAN relaxations of the phases in our DFT code (96 atoms): 194 s on 8 vCPUs (AMD EPYC 9755).", "r²SCAN single points in our DFT code, with a search for lower electronic states (96 atoms): 758 s on 8 vCPUs (AMD EPYC 9755).", "the phases, bands and saddle relaxed again in PBEsol, in our DFT code, with steps from PET-MAD (96 atoms): 996 s on 8 vCPUs (AMD EPYC 9755).", "tighter PBEsol relaxations of the phases in our DFT code (96 atoms): 192 s on 8 vCPUs (AMD EPYC 9755).", "PBEsol single points in our DFT code, with a search for lower electronic states (96 atoms): 156 s on 8 vCPUs (AMD EPYC 9755).", "the phases, bands and saddle relaxed again in LDA, in our DFT code, with steps from PET-MAD (96 atoms): 1,841 s on 8 vCPUs (AMD EPYC 9755).", "tighter LDA relaxations of the phases in our DFT code (96 atoms): 143 s on 8 vCPUs (AMD EPYC 9755).", "LDA single points in our DFT code, with a search for lower electronic states (96 atoms): 125 s on 8 vCPUs (AMD EPYC 9755).", "HSE06 single points in our DFT code, with a search for lower electronic states, 2 runs (96 atoms): 55 to 62 s each on one H100.", "r²SCAN+rVV10 single points in our DFT code, with a search for lower electronic states and Berry phases (96 atoms): 1,799 s on 8 vCPUs (AMD EPYC 9755).", "r²SCAN single points in our DFT code, with a search for lower electronic states and Berry phases (96 atoms): 2,081 s on 8 vCPUs (AMD EPYC 9755).", "PBEsol single points in our DFT code, with a search for lower electronic states and Berry phases (96 atoms): 456 s on 8 vCPUs (AMD EPYC 9755).", "LDA single points in our DFT code, with a search for lower electronic states and Berry phases (96 atoms): 420 s on 8 vCPUs (AMD EPYC 9755).", "r²SCAN+rVV10 single points in our DFT code, with a search for lower electronic states, 3 runs (96 atoms): 167 to 193 s each on 8 vCPUs (AMD EPYC 9755)."]}